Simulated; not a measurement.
{"formula": "C24H10Cr2F4O10P2", "space_group": "P-1", "property": "orbital make-up of the electronic states", "method": {"name": "r²SCAN+rVV10, with Löwdin's projections of the states", "program": "our DFT code", "known_error": "In our tests on 61 crystals, our DFT code and VASP agreed within 0.05 eV on a centre and 1 point on a share nine times in ten, but another choice of orbitals often changes a share by 10 to 60% of itself, and typically moves a centre by 0.1 eV, or by 0.3 for an early metal's d and 0.7 for a metal's p."}, "notes": ["Our DFT code projects the states on free atoms' orbitals, made orthogonal by Löwdin's method, and our own script averages over energy, so counts and shares are approximate.", "A shell's centre is the mean energy of the middle 80% of its filled states, over all its element's atoms, and its marks are the means around their 10% and 90% points. Its count includes its share of the bonds, so a formally empty shell has one too.", "What a shell has below the lowest energy that is counted, as in the 2s bands of N, O and F, is left out, so its count can be short.", "Energies are from the valence-band top, and states are counted down to −12 eV. A shell may have gaps between its marks, so its centre is a mean and needn't be a level. Weight in a distant band can pull a mark far out, and the centre too.", "The shares of the highest filled and the lowest empty state are means over any states that are degenerate with them. Those within 0.3 eV can differ, since a flatter band nearby can outweigh that state.", "The rest of the states lies in shells that aren't named, such as most elements' outer s, or in no orbital, as between the atoms. Most metals' empty p shells aren't projected on, so their neighbours' counts and shares take in part of that weight.", "The remaining notes are on the crystal's structure and ground state.", "In a crystal of molecules, the gap in r²SCAN+rVV10 was typically 35 to 45% narrower than by G₀W₀ in our tests."], "values": {"filled_shells": {"Cr 3d": {"electrons_per_atom": 5.5, "centre_eV": -1.61, "lower_mark_eV": -6.0, "upper_mark_eV": -0.1}, "H 1s": {"electrons_per_atom": 0.7, "centre_eV": -5.51, "lower_mark_eV": -9.7, "upper_mark_eV": -2.7}, "C 2p": {"electrons_per_atom": 2.5, "centre_eV": -4.99, "lower_mark_eV": -9.0, "upper_mark_eV": -1.0}, "P 3p": {"electrons_per_atom": 2.7, "centre_eV": -4.06, "lower_mark_eV": -8.6, "upper_mark_eV": -1.8}, "O 2p": {"electrons_per_atom": 4.4, "centre_eV": -6.07, "lower_mark_eV": -8.6, "upper_mark_eV": -3.3}, "F 2p": {"electrons_per_atom": 5.1, "centre_eV": -6.34, "lower_mark_eV": -9.4, "upper_mark_eV": -3.8}}, "shares_within_0.3_eV_of_the_valence_band_top_percent": {"Cr 3d": 59, "O 2p": 21, "C 2p": 16, "F 2p": 1, "P 3p": 1, "the rest": 2}, "shares_within_0.3_eV_of_the_conduction_band_bottom_percent": {"C 2p": 49, "P 3p": 16, "O 2p": 10, "Cr 3d": 6, "F 2p": 3, "the rest": 16}, "shares_of_the_highest_filled_state_percent": {"Cr 3d": 61, "O 2p": 20, "C 2p": 16, "F 2p": 1, "the rest": 2}, "shares_of_the_lowest_empty_state_percent": {"C 2p": 53, "P 3p": 13, "O 2p": 11, "Cr 3d": 6, "F 2p": 3, "the rest": 15}}, "structure": {"cell": {"a": 8.149, "b": 8.887, "c": 10.06, "alpha": 114.55, "beta": 102.04, "gamma": 90.62}, "sites": [["Cr", "2i", 0.1914, 0.1841, 0.3571], ["H", "2i", 0.1321, 0.3885, 0.0819], ["H", "2i", 0.1994, 0.6453, 0.315], ["H", "2i", 0.2225, 0.3714, 0.8571], ["H", "2i", 0.3833, 0.6167, 0.8676], ["H", "2i", 0.4488, 0.8756, 0.0974], ["C", "2i", 0.0355, 0.0126, 0.1999], ["C", "2i", 0.0551, 0.3405, 0.3312], ["C", "2i", 0.0728, 0.1782, 0.4962], ["C", "2i", 0.2032, 0.4947, 0.0863], ["C", "2i", 0.241, 0.6403, 0.2185], ["C", "2i", 0.2533, 0.4855, 0.9598], ["C", "2i", 0.3176, 0.1882, 0.2203], ["C", "2i", 0.3294, 0.7791, 0.2239], ["C", "2i", 0.3406, 0.3598, 0.517], ["C", "2i", 0.3424, 0.6231, 0.9651], ["C", "2i", 0.3799, 0.7698, 0.0959], ["C", "2i", 0.4022, 0.9558, 0.564], ["P", "2i", 0.3586, 0.9822, 0.3807], ["O", "2i", -0.0018, 0.1796, 0.5816], ["O", "2i", 0.0312, 0.5619, 0.6803], ["O", "2i", 0.061, 0.09, 0.8955], ["O", "2i", 0.3959, 0.1861, 0.1375], ["O", "2i", 0.4248, 0.4712, 0.6149], ["F", "2i", 0.3178, 0.0593, 0.6621], ["F", "2i", 0.363, 0.8013, 0.5515]], "relaxed_in": "r²SCAN+rVV10", "starting_structure": "a measured one from the Crystallography Open Database"}, "ground_state": {"method": "r²SCAN+rVV10", "program": "our DFT code", "energy_above_hull_meV_per_atom": 521, "magnetic_order": "none"}, "notes_on_the_results": {"notes": ["The remaining notes are on the crystal's structure and ground state.", "Its volume ends 5% smaller than in the measured structure from which it began. The calculation leaves out thermal and zero-point expansion."]}, "run_times": {"this_property": ["Our DFT code, r²SCAN+rVV10 single point with density of states (52 atoms, 36 k-points, 7×7×7 k-mesh for the density of states): 4.7 min on 16 vCPUs (Intel Xeon)."]}}